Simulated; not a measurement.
{"formula": "Sr3Pd2Sn7", "space_group": "Cmmm", "property": "Mössbauer parameters", "of": {"nucleus": "119Sn"}, "method": {"name": "r²SCAN", "program": "dft", "known_error": "In our tests its isomer shifts missed 27 measured ones by 0.12 mm/s on average, and its splittings were typically a quarter off, and too large for tin(II)."}, "notes": ["The parameters are for atoms at rest. Velocities are for the γ ray of 23.87 keV. The splitting has the sign of eQVzz, for the excited level's tabulated quadrupole moment Q of −132 mb (Stone, IAEA, INDC(NDS)-0833, 2021). A site's number counts its element's sites in the structure's order.", "The isomer shift is against CaSnO₃ or SnO₂, from the density at the nucleus by a straight line that is fitted to the measured shifts of 27 sites. How well it ranks similar crystals hasn't been tested.", "Spin–orbit coupling is left out, which can move the gradients at and beside Sn. In our tests it moved some heavy elements' by next to nothing, and Bi's in Bi₂Se₃ by over half."], "structure": {"cell": {"a": 4.689, "b": 28.96, "c": 4.785}, "sites": [["Sr", "2a", 0, 0, 0], ["Sr", "4j", 0, 0.3187, 0.5], ["Pd", "4i", 0, 0.1299, 0], ["Sn", "2c", 0.5, 0, 0.5], ["Sn", "4i", 0, 0.2208, 0], ["Sn", "4i", 0, 0.4151, 0], ["Sn", "4j", 0, 0.0855, 0.5]], "relaxed_in": "r²SCAN", "starting_structure": "a calculated one from the Alexandria database"}, "values": {"sites": {"Sn1": {"isomer_shift_mm_per_s": 2.6, "quadrupole_splitting_mm_per_s": -1.05, "Vzz_1e21_V_per_m2": 12.6, "asymmetry": 0.09, "Vzz_axis": "along b"}, "Sn2": {"isomer_shift_mm_per_s": 1.99, "quadrupole_splitting_mm_per_s": -0.87, "Vzz_1e21_V_per_m2": 10.5, "asymmetry": 0.04, "Vzz_axis": "along a"}, "Sn3": {"isomer_shift_mm_per_s": 2.28, "quadrupole_splitting_mm_per_s": -1.58, "Vzz_1e21_V_per_m2": 19.0, "asymmetry": 0.2, "Vzz_axis": "along c"}, "Sn4": {"isomer_shift_mm_per_s": 2.25, "quadrupole_splitting_mm_per_s": -1.28, "Vzz_1e21_V_per_m2": 15.1, "asymmetry": 0.36, "Vzz_axis": "along a"}}, "mean_isomer_shift_mm_per_s": 2.24}, "ground_state": {"method": "r²SCAN", "program": "dft", "energy_above_hull_meV_per_atom": 34, "magnetic_order": "none"}, "notes_on_the_results": {"notes": ["At Sn1, a coarser mesh of k-points changes the quadrupole splitting by 0.08 mm/s.", "By Löwdin's projections, Sn1's valence shell holds 1.49 s and 2.41 p electrons, of which the p orbital along the axis of Vzz holds 0.70 electrons, and the two across it 0.85 each on average; Sn3's valence shell holds 1.46 s and 2.60 p electrons, of which the p orbital along the axis of Vzz holds 0.73 electrons, and the two across it 0.93 each on average; Sn4's valence shell holds 1.45 s and 2.60 p electrons, of which the p orbital along the axis of Vzz holds 0.77 electrons, and the two across it 0.92 each on average. These counts move charge from anions to cations, so they compare only between sites with like neighbours, and to about 0.03 electron. In our tests an imbalance of under 0.2 electron followed the gradient poorly. In a few test crystals an s electron was worth about +3.6 mm/s of shift, and a p electron −0.4."]}, "run_times": {"this_property": ["r²SCAN single point with electric field gradients, 2 runs (12 atoms): 11 s (630 k-points) and 15 s (432 k-points) on 16 vCPUs (AMD EPYC).", "r²SCAN single point (12 atoms, 432 k-points): 20 s on 16 vCPUs (AMD EPYC).", "Together these used 12 vCPU-minutes."]}}